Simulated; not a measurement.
{"material": "PtSSe on HfNI", "family": "stacked monolayers of unlike semiconductors", "design": {"first": "HfNI", "second": "PtSSe"}, "what": "The band offsets of one monolayer on another. The barrier for an electron is the second sheet's conduction edge less the first's, and for a hole the first's valence edge less the second's. Where a sheet's two faces are of different elements, the one named last faces the other sheet. A polar sheet's free structure may be given either way up. No sheet's stability was tested. Structures are Cartesian, in Å.", "method": "Each free sheet is relaxed in r²SCAN+rVV10 within its structure type, after a rough relaxation in PBEsol. Its band edges against the vacuum are HSE06's, with r²SCAN's shift by spin–orbit coupling. A slightly strained common cell, relaxed in r²SCAN+rVV10, adds the dipole that joining makes. It stands for a twisted or incommensurate stack, on which the spacing and binding depend. The sheets' mixing of states and screening of each other are left out, as are excitons, and an alloy is one ordered cell. All is in VASP, without spin polarisation.", "check_against_measurements": {"summary": "No barrier for electrons was scored against a measurement in this family. Five between dichalcogenides of Mo, W or Pt were missed by 0.07 eV on average (Baranowski 2017, Li 2021, Catanzaro 2023, Zhao 2024, Zhang 2025). The one that was found for another sheet, from MoS₂ into BN, is converted from two measurements for holes that disagree (Xing 2020, Huberich 2026), and the calculation is 1.3 eV under their mean. The barrier for holes failed its check, mostly through doubtful measurements that it missed by up to 2.8 eV, as from WSe₂ into SnS₂ (Zribi 2019). It was 0.4 to 0.5 eV too small into BN from three dichalcogenides (Ulstrup 2019, Sushko 2020, Magorrian 2022), and 0.4 too large from MoSe₂ into PbI₂ (Xiao 2020). From WS₂ into GaS it is 0.97 eV, against 0.58 for stoichiometric GaS and 0.92 for a sulphur-poor film (Lu 2021). The least change below is a guess from those misses. No binding energy was checked.", "properties": {"barrier for electrons": {"bar": "unchecked", "least_change_taken_as_resolved": "0.6 eV"}}, "failed": {"barrier for holes": "an error in a change of 1.12 eV, against a bar of 0.35 and 1.07 for predicting no change, mostly through three doubtful measurements among nine"}}, "caution": "Some of these results are doubtful; see the notes after them.", "first": {"name": "HfNI", "formula": "HfNI", "structure_type": "like β-ZrNCl", "edges_against_the_facing_vacuum_eV": {"r2SCAN": {"valence": -5.295, "conduction": -4.023}, "HSE06": {"valence": -5.589, "conduction": -3.805}, "HSE06_with_spin_orbit_shift": {"valence": -5.179, "conduction": -3.813}}, "edges_in_this_cell's_zone": ["Γ", "K"], "gap_eV": 1.367, "least_direct_gap_eV": 2.448, "vacuum_rise_from_far_to_facing_side_eV": 0.0, "before_relaxing": {"symbols": ["I", "Hf", "N", "N", "Hf", "I"], "cell": [[3.62, 0.0, 0.0], [-1.81, 3.135012, 0.0], [0.0, 0.0, 21.151908]], "positions": [[1.81, 1.045004, 7.0], [0.0, 0.0, 9.275954], [-0.0, 2.090008, 9.725954], [0.0, 0.0, 11.425954], [-0.0, 2.090008, 11.875954], [1.81, 1.045004, 14.151908]]}, "relaxed": {"symbols": ["I", "Hf", "N", "N", "Hf", "I"], "cell": [[3.686929, 0.0, 0.0], [-1.843465, 3.192975, 0.0], [0.0, 0.0, 20.91939]], "positions": [[1.843465, 1.064325, 7.0], [0.0, -0.0, 9.194117], [0.0, 2.12865, 9.592948], [0.0, -0.0, 11.326442], [0.0, 2.12865, 11.725273], [1.843465, 1.064325, 13.91939]]}}, "second": {"name": "PtSSe", "formula": "PtSeS", "structure_type": "octahedra, like CdI₂", "edges_against_the_facing_vacuum_eV": {"r2SCAN": {"valence": -5.9, "conduction": -4.115}, "HSE06": {"valence": -6.179, "conduction": -3.911}, "HSE06_with_spin_orbit_shift": {"valence": -6.042, "conduction": -3.931}}, "edges_in_this_cell's_zone": ["Γ", "0.45 Å⁻¹ from Γ"], "gap_eV": 2.111, "least_direct_gap_eV": 2.29, "vacuum_rise_from_far_to_facing_side_eV": -0.744, "before_relaxing": {"symbols": ["S", "Pt", "Se"], "cell": [[3.4463, 0.0, 0.0], [-1.72315, 2.984583, 0.0], [0.0, 0.0, 16.970596]], "positions": [[-0.0, 1.989722, 7.0], [0.0, 0.0, 8.359818], [1.72315, 0.994861, 9.970596]]}, "relaxed": {"symbols": ["S", "Pt", "Se"], "cell": [[3.606292, 0.0, 0.0], [-1.803146, 3.12314, 0.0], [0.0, 0.0, 16.576884]], "positions": [[-0.0, 2.082093, 7.0], [-0.0, 0.0, 8.224162], [1.803146, 1.041047, 9.576884]]}}, "alignment": "type I, with both carriers lowest in HfNI", "barriers_from_first_into_second_eV": {"electron": 0.025, "hole": 0.719}, "stack": {"principal_strains": [[-0.0109, -0.0109], [0.0112, 0.0112]], "spacing_A": 3.658, "rigid_binding_meV_per_A2": 14.95, "rise_of_second_sheet_by_the_dipole_eV": 0.143, "before_relaxing": {"symbols": ["I", "Hf", "N", "N", "Hf", "I", "I", "Hf", "N", "N", "Hf", "I", "I", "Hf", "N", "N", "Hf", "I", "I", "Hf", "N", "N", "Hf", "I", "I", "Hf", "N", "N", "Hf", "I", "I", "Hf", "N", "N", "Hf", "I", "I", "Hf", "N", "N", "Hf", "I", "S", "Pt", "Se", "S", "Pt", "Se", "S", "Pt", "Se", "S", "Pt", "Se", "S", "Pt", "Se", "S", "Pt", "Se", "S", "Pt", "Se"], "cell": [[9.648615, 0.0, 0.0], [4.824306, 8.355945, 0.0], [0.0, 0.0, 26.970274]], "positions": [[7.581053, 5.172727, 7.0], [8.27024, 7.162239, 9.194117], [9.648613, 5.57063, 9.592948], [8.27024, 7.162239, 11.326442], [9.648613, 5.57063, 11.725273], [7.581053, 5.172727, 13.91939], [11.026987, 3.979021, 7.0], [11.716174, 5.968532, 9.194117], [3.445933, 4.376923, 9.592948], [11.716174, 5.968532, 11.326442], [3.445933, 4.376923, 11.725273], [11.026987, 3.979021, 13.91939], [4.824306, 2.785315, 7.0], [5.513493, 4.774826, 9.194117], [6.891867, 3.183217, 9.592948], [5.513493, 4.774826, 11.326442], [6.891867, 3.183217, 11.725273], [4.824306, 2.785315, 13.91939], [8.27024, 1.591608, 7.0], [8.959427, 3.581119, 9.194117], [10.337801, 1.98951, 9.592948], [8.959427, 3.581119, 11.326442], [10.337801, 1.98951, 11.725273], [8.27024, 1.591608, 13.91939], [2.06756, 0.397902, 7.0], [2.756747, 2.387413, 9.194117], [4.13512, 0.795804, 9.592948], [2.756747, 2.387413, 11.326442], [4.13512, 0.795804, 11.725273], [2.06756, 0.397902, 13.91939], [10.337799, 7.56014, 7.0], [6.202681, 1.193706, 9.194117], [12.40536, 7.958043, 9.592948], [6.202681, 1.193706, 11.326442], [12.40536, 7.958043, 11.725273], [10.337799, 7.56014, 13.91939], [4.135119, 6.366434, 7.0], [0.0, 0.0, 9.194117], [6.202679, 6.764336, 9.592948], [0.0, 0.0, 11.326442], [6.202679, 6.764336, 11.725273], [4.135119, 6.366434, 13.91939], [9.958614, 5.74063, 19.970274], [11.336987, 7.332239, 18.746112], [9.269426, 7.73014, 17.39339], [9.269428, 2.159511, 19.970274], [10.647801, 3.751119, 18.746112], [8.58024, 4.149021, 17.39339], [6.51268, 4.546924, 19.970274], [7.891053, 6.138532, 18.746112], [5.823493, 6.536434, 17.39339], [5.823494, 0.965805, 19.970274], [7.201867, 2.557413, 18.746112], [5.134307, 2.955315, 17.39339], [3.066747, 3.353217, 19.970274], [4.44512, 4.944826, 18.746112], [12.026174, 5.342728, 17.39339], [7.201866, 8.128043, 19.970274], [3.755934, 1.363706, 18.746112], [1.688373, 1.761608, 17.39339], [13.404547, 6.934337, 19.970274], [0.31, 0.17, 18.746112], [7.891054, 0.567902, 17.39339]]}, "relaxed": {"symbols": ["I", "Hf", "N", "N", "Hf", "I", "I", "Hf", "N", "N", "Hf", "I", "I", "Hf", "N", "N", "Hf", "I", "I", "Hf", "N", "N", "Hf", "I", "I", "Hf", "N", "N", "Hf", "I", "I", "Hf", "N", "N", "Hf", "I", "I", "Hf", "N", "N", "Hf", "I", "S", "Pt", "Se", "S", "Pt", "Se", "S", "Pt", "Se", "S", "Pt", "Se", "S", "Pt", "Se", "S", "Pt", "Se", "S", "Pt", "Se"], "cell": [[9.648615, 0.0, 0.0], [4.824306, 8.355945, 0.0], [0.0, 0.0, 27.161992]], "positions": [[7.580858, 5.172573, 7.00006], [8.269843, 7.16238, 9.203242], [9.648638, 5.571391, 9.613268], [8.270967, 7.162171, 11.354355], [9.648754, 5.570843, 11.761938], [7.576978, 5.17743, 13.973199], [11.026986, 3.979366, 7.000128], [11.716127, 5.968433, 9.203107], [3.44642, 4.376699, 9.614713], [11.716245, 5.966845, 11.35407], [3.445302, 4.376764, 11.761479], [11.024175, 3.975934, 13.977358], [4.824147, 2.785531, 7.000468], [5.51348, 4.775609, 9.203577], [6.891653, 3.183186, 9.614464], [5.513794, 4.776541, 11.354122], [6.891739, 3.183757, 11.760288], [4.819755, 2.782507, 13.951148], [8.26981, 1.591503, 7.000236], [8.959294, 3.58158, 9.203006], [10.33608, 1.989897, 9.614038], [8.959352, 3.583142, 11.353771], [10.336698, 1.990065, 11.762444], [8.271737, 1.599219, 13.965888], [2.067182, 0.398303, 7.000296], [2.755698, 2.38768, 9.203352], [4.13423, 0.796657, 9.614499], [2.753375, 2.387751, 11.353409], [4.134642, 0.795897, 11.760272], [2.068884, 0.392523, 13.972635], [10.337136, 7.56047, 7.0], [6.202601, 1.193439, 9.203297], [12.404908, 7.957076, 9.613928], [6.20333, 1.192521, 11.352776], [12.40531, 7.957512, 11.761849], [10.346624, 7.559823, 13.966429], [4.135051, 6.366554, 7.00034], [-0.000185, 2e-06, 9.203356], [6.203223, 6.765051, 9.61427], [-0.000199, -0.000107, 11.354476], [6.202769, 6.764759, 11.76334], [4.133096, 6.366712, 13.975842], [9.958323, 5.739671, 20.161992], [11.335671, 7.331164, 18.955478], [9.26381, 7.729424, 17.629292], [9.274384, 2.15707, 20.159067], [10.64918, 3.752019, 18.956662], [8.585214, 4.145307, 17.626214], [6.512329, 4.545413, 20.158833], [7.891001, 6.136265, 18.95532], [5.827602, 6.535668, 17.62105], [5.823637, 0.965135, 20.159731], [7.204926, 2.555669, 18.958152], [5.138533, 2.957306, 17.638895], [3.067735, 3.356247, 20.160365], [4.4457, 4.947135, 18.95423], [12.024426, 5.343825, 17.62269], [7.20089, 8.126151, 20.156268], [3.755298, 1.363847, 18.956547], [1.687575, 1.767295, 17.62481], [13.404582, 6.936563, 20.157254], [0.31152, 0.168794, 18.951878], [7.88876, 0.562381, 17.627957]]}}, "notes_on_the_results": {"warnings": ["One barrier is too near zero for this method to settle the type of alignment."]}, "run_times": ["r²SCAN+rVV10 relaxation of a free sheet in VASP, on 9×9 k-points, 2 runs (3 to 6 atoms): 334 to 476 s each on 16 vCPUs (Intel Xeon).", "r²SCAN and HSE06 bands of a free sheet in VASP, on 12×12 k-points (6 atoms): 1,284 s on 16 vCPUs (AMD EPYC).", "r²SCAN bands of a free sheet with spin–orbit coupling in VASP, on 24×24 k-points (6 atoms): 400 s on 16 vCPUs (AMD EPYC).", "r²SCAN and HSE06 bands of a free sheet in VASP, on 18×18 k-points (3 atoms): 274 s on 16 vCPUs (AMD EPYC).", "r²SCAN bands of a free sheet with spin–orbit coupling in VASP, on 36×36 k-points (3 atoms): 374 s on 16 vCPUs (Intel Xeon).", "r²SCAN+rVV10 search for the stack's spacing in VASP, on 3×3 k-points (63 atoms): 2,779 s on 16 vCPUs (AMD EPYC).", "r²SCAN+rVV10 relaxation of the stack in VASP, on 3×3 k-points (63 atoms): 4,703 s on 16 vCPUs (AMD EPYC).", "r²SCAN+rVV10 energy and dipole of the stack in VASP, on 3×3 k-points (63 atoms): 1,903 s on 16 vCPUs (AMD EPYC).", "r²SCAN+rVV10 energy and dipole of the stack's lower sheet in VASP, on 3×3 k-points (42 atoms): 1,048 s on 16 vCPUs (Intel Xeon).", "r²SCAN+rVV10 energy and dipole of the stack's upper sheet in VASP, on 3×3 k-points (21 atoms): 349 s on 16 vCPUs (AMD EPYC)."]}